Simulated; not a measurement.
{"formula": "SrPtIrO6", "space_group": "P312", "property": "altermagnetism and spin splitting", "method": {"name": "r²SCAN", "program": "dft", "known_error": "Its classing of a given order agreed with a second analysis for all 137 antiferromagnets in our tests, so it is as sure as the calculated order and structure."}, "notes": ["The values leave out spin–orbit coupling.", "The remaining notes are on the crystal's structure and ground state.", "The magnetic orders were compared without spin–orbit coupling, which is strong on Ir, and can change which is lowest.", "r²SCAN can choose the wrong magnetic order, or give one to a crystal that really has none."], "caution": "The crystal's structure or ground state is in some doubt; see the notes after the results.", "values": {"is_altermagnet": false, "largest_spin_moment_within_a_sphere_μB": 1.01}, "structure": {"cell": {"a": 5.242, "c": 5.329}, "sites": [["Sr", "1a", 0, 0, 0], ["Pt", "1d", "1/3", "2/3", 0.5], ["Ir", "1f", "2/3", "1/3", 0.5], ["O", "6l", 0.3734, 0.0083, 0.6988]], "relaxed_in": "r²SCAN", "starting_structure": "a calculated one from the Alexandria database"}, "ground_state": {"method": "r²SCAN", "program": "dft", "energy_above_hull_meV_per_atom": 0, "magnetic_order": "antiferromagnetic"}, "notes_on_the_results": {"notes": ["In the calculated order, spins are parallel out to 5.24 Å, and opposed in all of the Ir–Ir pairs at 5.33 Å and in all at 7.48 Å. The real crystal's pattern can be another.", "It isn't an altermagnet, since a translation takes one spin's atoms to the other's, which makes the two spins' bands the same at every k-point. None of the orders that were searched is one.", "The remaining notes are on the crystal's structure and ground state.", "Without a U, the gap in r²SCAN of a compound with moments on an open d shell can be several times too narrow."]}}